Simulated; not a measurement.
{"formula": "Ca3Fe4P4", "space_group": "I-43m", "property": "effective masses", "method": {"name": "r²SCAN without spin–orbit coupling or phonons, as the bare bands' conductivity masses, averaged over each edge's carriers at 300 K", "program": "The DFT code and BoltzTraP2 26.3.1", "known_error": "We have no test on magnets or on bands as narrow as its holes', whose masses depend strongly on the functional, and whose real carriers often hop as small polarons."}, "notes": ["The distance to the next band is the least at one k-point, among the states within 0.1 eV of the edge.", "The moments are held in their order, which a real crystal may have lost at 300 K. Another order, even of nearly the same energy, can halve or double a heavy mass.", "The remaining notes are on the crystal's structure and ground state.", "r²SCAN puts the magnetic metals Cr, Fe and Co too low in energy beside many of their compounds, so one that has been made can seem unstable, most of all where that element is among its competing phases.", "r²SCAN's large moments can open a gap in a chalcogenide or pnictide of Fe, Co or Ni that is really a metal, as FeSe is, though a real gap may also be over twice as wide.", "r²SCAN can choose the wrong magnetic order, or give one to a crystal that really has none."], "caution": "Some of these results are doubtful; see the notes after them.", "structure": {"cell": {"a": 7.148}, "sites": [["Ca", "6b", 0, 0.5, 0.5], ["Fe", "8c", 0.1328, 0.1328, 0.1328], ["P", "8c", 0.3132, 0.3132, 0.3132]], "relaxed_in": "r²SCAN", "starting_structure": "a calculated one from the Alexandria database"}, "values": {"electron_mass_mₑ": 1.8, "electron_density_of_states_mass_mₑ": 2.6, "effective_density_of_conduction_states_at_300_K_per_cm3": 1e+20, "distance_to_the_next_conduction_band_of_its_spin_eV": 0.1, "hole_mass_mₑ": 7.6, "hole_density_of_states_mass_mₑ": 15, "effective_density_of_valence_states_at_300_K_per_cm3": 1.5e+21, "distance_to_the_next_valence_band_of_its_spin_eV": 0.0}, "ground_state": {"method": "r²SCAN", "program": "dft", "energy_above_hull_meV_per_atom": 56, "magnetic_order": "antiferromagnetic"}, "notes_on_the_results": {"notes": ["Three bands of one spin meet at the valence top, to within 5 meV.", "The gap of these bands, 0.45 eV, is well under HSE06's, 1.05, but HSE06 can overstate the gaps of such compounds, so either may be the nearer.", "The real crystal may be a metal, without these band edges.", "The magnetic cell is twice as large as the crystal's primitive cell. That folds the bands, so the next band can be the same one, brought from another wavevector."]}, "run_times": {"this_property": ["r²SCAN single point with band energies, 5 runs (22 atoms, 108 k-points, spin-polarised): from 17 s (bands at 14 k-points) to 3.0 min (bands at 320 k-points) on 16 vCPUs (AMD EPYC), summing to 7.0 min.", "r²SCAN single point with band energies (22 atoms, 108 k-points, bands at 1 k-point, spin-polarised): 32 s on 4 vCPUs (AMD EPYC).", "BoltzTraP2, band interpolation and Boltzmann transport (22 atoms, 24 bands, 129 irreducible k-points): 6 s on 4 vCPUs (AMD EPYC).", "Together these used 1.9 vCPU-hours."]}}